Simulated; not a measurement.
{"property": "adsorption energy", "adsorbate": "HfI4", "adsorbate_name": "hafnium tetraiodide", "adsorbate_formula": "HfI4", "surface": "a free monolayer of MoS₂", "series": ["Adsorption of compounds of Hf on a free monolayer of MoS₂, changing the ligands", "Adsorption of the compounds MI4 on a free monolayer of MoS₂, changing the central atom M"], "definition": "The energy of the slab with one adsorbate, less those of the relaxed clean slab and the free adsorbate, so that a negative one means binding. It has no zero-point, thermal or spin–orbit term.", "method": "Plane-wave PAW DFT, with a dipole correction and Gaussian smearing of 0.01 eV, extrapolated to none. r²SCAN+rVV10 relaxed the slabs at a cutoff of 570 eV with a shifted 2×2 mesh. rev-vdW-DF2, RPBE-D3, HSE06-D3 and ωB97M-V are self-consistent single points on those structures, at 510 eV (570 for ωB97M-V). D3 is the dftd3 library's, with zero damping for RPBE and Becke–Johnson damping for HSE06. The free adsorbate is in a box, at Γ. The DFT code's cutoffs are the middle of a smooth edge, and its single points have its search for lower electronic states. The slab's runs have no spin, and that with the adsorbate was tested for a magnetic state.", "slab": "The sheet has the bulk crystal's lattice, and one atom is held so that it can't drift. Its cell has 32 S and 16 Mo, and one adsorbate on one side, which is 0.72 per nm².", "search": "The learned potential PET-MAD with D3 and another learned potential proposed poses from 208 starts and 48 further moves. DFT took a few steps in 9 trials, and went on to relax 3. The search was for the whole molecule, and didn't look for its reactions, whose products may lie much lower. Starts were put in contact, so a barrier may lie between the gas and a structure here.", "known_errors": "Against 9 measured energies of hydrocarbons, N₂ and CO on graphite or graphene, r²SCAN+rVV10 passed our check. It missed them by 0.01 eV on average (3% of their mean), and changes between like cases by 0.02 eV (7%). The other methods' errors in the energies were 6% in rev-vdW-DF2 and 6% in RPBE-D3. None of those adsorbates had Hf or I, so this case counts as unchecked. In 76 adsorptions of molecules on silicon and, less often, its oxide and nitride, mostly weak ones, the mean differences from our values corrected to CCSD(T) were 8% (0.05 eV) for r²SCAN+rVV10, 10% for rev-vdW-DF2, 12% for ωB97M-V, 15% for RPBE-D3 and 17% for HSE06-D3. In 70 random cases, two searches that were at least as thorough as this one differed by over 0.05 eV in five (by up to 1.2 eV, or about 50%), and in a sixth only one of them found a minimum with the molecule whole. So a lower structure is missed in a few per cent or more. In 25 cases, 1.3 to 2 times the area moved the energy by 0.02 eV on average (1%), and 0.19 at most. In 27 cases on nine crystalline faces, a slab half as thick again moved it by 0.01 eV on average (1%) and 0.08 at most, but on rutile TiO₂(110) the thickness moved it by up to 0.3 eV (12%).", "adsorption_energy_eV": {"r²SCAN+rVV10": -0.56, "rev-vdW-DF2": -0.55, "RPBE-D3": -0.69, "HSE06-D3": -1.1, "ωB97M-V": -0.71}, "agreement": "The 5 functionals agree on the sign. They span 0.55 eV, or 98% of r²SCAN+rVV10's value.", "log10_of_the_desorption_rate_per_s": {"about": "Only an estimate, which takes the binding energy for the barrier. Its prefactor of 1e16 per second is assumed, and could be off by two or three powers of ten. Each 0.1 eV of error in the energy is about another, and r²SCAN+rVV10 mostly binds too strongly, so the true rate is probably higher, and may lie outside the range. A reaction may come first.", "150 °C": {"r²SCAN+rVV10": 9, "range_over_the_functionals": [3, 9]}, "300 °C": {"r²SCAN+rVV10": 11, "range_over_the_functionals": [6, 11]}}, "in_r²SCAN+rVV10": {"geometry": {"about": "A bond here is a distance within 0.4 Å of the sum of two covalent radii, or 0.3 Å with H.", "binding": "No atom of it is within bonding distance of the surface, and it has no ordinary hydrogen bond.", "pair_that_comes_nearest_to_a_bond_ang": {"adsorbate I to surface S": 3.86}, "height_of_its_lowest_I_over_the_outermost_S_ang": 3.51, "its_most_changed_bonds_free_and_adsorbed_ang": {"Hf–I": [[2.661, 2.664], [2.661, 2.664], [2.661, 2.658], [2.661, 2.663]]}, "largest_move_in_the_slab_but_for_H_ang": {"Mo": 0.01}, "shortest_distance_to_its_periodic_images_ang": 8.32}, "parts_of_the_energy_eV": {"straining_the_slab": 0.0, "straining_the_adsorbate": 0.0, "joining_the_two_in_those_shapes": -0.56}, "rVV10's_term_within_the_whole_eV": -0.46, "bader_charges_e": {"net_on_the_adsorbate's_atoms": 0.05}, "dipole_of_the_free_adsorbate_debye": 0.01, "shift_of_the_vacuum_level_on_adsorption_eV": -0.06, "vibrations": {"about": "Harmonic and unscaled. The slab is fixed. Modes against the surface are rough, and those under 100 cm⁻¹ aren't listed.", "free_per_cm": [218, 217, 217, 166], "adsorbed_per_cm": [218, 214, 214, 165], "change_of_zero_point_energy_on_adsorption_eV": 0.01}, "structure": {"about": "In Å, from the slab's nearest atom, with z along the outward normal.", "cell_ang": [[12.693, 0.0, 0.0], [-6.346, 10.992, 0.0], [0.0, 0.0, 24.0]], "adsorbate": ["Hf 3.16 0.00 4.37", "I 0.98 1.26 3.51", "I 3.17 -2.52 3.51", "I 5.35 1.26 3.51", "I 3.16 0.00 7.02"], "nearest_atoms_of_the_slab": ["S 0.00 0.00 0.00", "S 1.58 -2.75 0.00", "S 4.76 2.76 0.00", "S 6.35 0.00 0.00", "S 1.59 2.76 0.00", "S 4.77 -2.74 0.00", "S 3.18 0.01 0.02", "S -1.58 2.75 0.00", "S 3.18 -5.49 0.00", "S 7.94 2.75 0.00"]}}, "orbital_levels_from_the_vacuum_eV": {"about": "A thin slab's edges differ from a thick crystal's, and may be those of either face. An empty level within 1.2 eV of the vacuum is left out.", "r²SCAN+rVV10": {"clean_slab_over_the_whole_zone": {"highest_filled": -6.16, "lowest_empty": -4.4}, "free_adsorbate": {"highest_filled": -7.1, "lowest_empty": -3.16}, "clean_slab_on_the_mesh": {"highest_filled": -6.19, "lowest_empty": -4.34}, "with_the_adsorbate_on_the_mesh": {"highest_filled": -6.1, "lowest_empty": -4.28, "shares_of_those_on_the_adsorbate": [0.02, 0.0]}}, "HSE06": {"clean_slab_over_the_whole_zone": {"highest_filled": -6.38, "lowest_empty": -4.23}, "free_adsorbate": {"highest_filled": -7.51, "lowest_empty": -2.93}, "clean_slab_on_the_mesh": {"highest_filled": -6.44, "lowest_empty": -4.16}, "with_the_adsorbate_on_the_mesh": {"highest_filled": -6.4, "lowest_empty": -4.13, "shares_of_those_on_the_adsorbate": [0.02, 0.0]}}}, "runs_below": "They are those on the slab with its adsorbate, and any that ran out of memory. The references' had like inputs, and are left out with their warnings. The first steps were stopped after six on purpose, which the DFT code can call a failure.", "run_times": ["relaxations with a learned potential, and not DFT (53 atoms): 14 s on one shared H100.", "search for poses with the learned potential PET-MAD-S 1.6.0 and D3 (53 atoms): 279 s on 16 vCPUs (Intel Xeon).", "r²SCAN+rVV10 first steps from several poses in the DFT code, 3 runs (53 atoms): 126 to 699 s each on 8 vCPUs (AMD EPYC).", "r²SCAN+rVV10 relaxation (53 atoms): 696 s on 8 vCPUs (Intel Xeon).", "r²SCAN+rVV10 forces at displaced structures, for vibrations, in the DFT code (53 atoms): 1,828 s on 8 vCPUs (Intel Xeon).", "r²SCAN+rVV10 single point, 2 runs (53 atoms): 681 to 1,165 s each on 8 vCPUs (AMD EPYC, Intel Xeon).", "rev-vdW-DF2 and RPBE single points (53 atoms): 159 s on 8 vCPUs (Intel Xeon).", "HSE06 single point (53 atoms): 665 s on 8 vCPUs (AMD EPYC).", "run in the DFT code that needed more memory: 1,759 s on 8 vCPUs (AMD EPYC).", "ωB97M-V single point (53 atoms): 4,701 s on 16 vCPUs (Intel Xeon)."]}